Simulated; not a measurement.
{"film": "amorphous In–Ga–Sn oxide (In:Ga:Sn = 4:1:1)", "atoms_in_a_cell": {"In": 40, "Ga": 10, "Sn": 10, "O": 95}, "method": "Plane-wave PAW calculations in our DFT code, on periodic amorphous cells of 52 to 72 metal atoms, which a learned potential quenched and r²SCAN relaxed. The other methods are single points there, and the nuclei are at rest. DD-PBE0 has 1/ε∞ of exact exchange, and HISS is a double range-separated hybrid. DD-RSH-CAM has Thomas and Fermi's range here, counting any filled outer d shells, which isn't fitted to ε(q) as the published method's is. In the gaps that share is 0.254 and that range 1.28 Å⁻¹, while for ε∞ DD-PBE0's share is 1.11 over r²SCAN's ε∞ of the cell. The structures are from the one k-point (¼, ¼, ¼), and the levels and masses from a 2×2×2 mesh that includes Γ. Permittivities are by perturbation theory, with the field on a shifted 2×2×2 mesh in r²SCAN, and at that one k-point in DD-PBE0, which lowered a hybrid's ε∞ by 1% in a cell of InGaZnO₄. The middle of the smooth cutoff is at 540 eV, or 510 in the hybrids and 570 in TASK, and the ageing's trials were at 330.", "film's_making": "The film is modelled by 6 cubic and periodic cells of 155 atoms, with no surface and no hydrogen of their own. They're fully oxidised (In at +3, Ga at +3, Sn at +4), so no cation dopes them, and they have no carriers. A learned potential cooled each from a melt, at 30 K/ps from 1,900 to 700 K, at no pressure. Its cations began mixed at random, and cells so small can't show whether they would separate. r²SCAN relaxed the cells to zero pressure, though a cube keeps a shear stress, mostly of 1 to 2 GPa, and aged them: it put a vacancy (neutral, and +2) or a proton at each O, or a hydride beside each metal atom, relaxed, undid that and relaxed again, and kept forms that were over 0.04 eV lower with no O–O or metal–metal bond. A wider search can still find lower ones. A sputtered or ALD film isn't made so, and its structure may differ.", "definitions": "The gap is from the highest filled level to the lowest empty one. The former is a localised tail state, so it isn't a Tauc gap. An edge's zero is the electrostatic potential within 0.5 Å of the O nuclei, less the free atom's, as a mean. It depends on the PAW datasets, so only changes between films in one method mean anything. Those aren't band offsets, since the zero moves with O's neighbours, as a core level does. The mass is the mean of three at the conduction band's minimum, with no carriers. The ions' part is harmonic and at fixed strain, and one soft mode can raise it greatly, so a film's is its cells' median. A metal atom is bonded to each O within 2.65 Å for In, 2.4 Å for Ga and 2.6 Å for Sn. The number of atoms that a state is spread over is the inverse of the sum of their shares' squares. Bragg strength is the mean of the three largest |⟨exp(ik·r)⟩|², and crystal-like atoms are counted by Steinhardt's q₆, each for the more ordered of the cations and the anions. A cell that passed 0.35 or 25% was dropped.", "known_errors": "The following tests are of the same methods in amorphous In–Ga–Zn oxides, and not in this film. In one cell of InGaZnO₄, Γ alone gave gaps within 0.05 eV (1.1%) of this mesh's in r²SCAN, TASK, HSE06, PBE0, DD-RSH-CAM and G₀W₀, and finer meshes raised r²SCAN's ε∞ by 0.4%. G₀W₀'s gap there, at Γ, was 21% wider from HSE06 than from r²SCAN. Before any ageing, eight cells of InGaZnO₄ that were three times as large had mean gaps at Γ 11 ± 4% narrower in r²SCAN and 7 ± 2% in HSE06 than eight of 168 atoms (with standard errors). So the gap isn't converged in size, probably since a larger cell holds a deeper tail state. In r²SCAN those cells were 1.3 ± 0.8% denser, and their mean bonds 0.1 to 0.2% longer. For ten cells drawn at random across the films, r²SCAN in VASP (at 600 eV, with its own PAW datasets) gave gaps at Γ 1.2 to 2.7% narrower than our DFT code's, and pressures of 0.8 to 1.1 GPa, which our DFT code's stiffnesses turn into 0.8 to 1.2% more volume. With harder datasets, at 750 eV and Γ alone, one of them had −0.6 GPa.", "lab_check": "Measured amorphous oxides with Sn, Si or Mg were compared with the nearest of our films, or with a mean of two. Films with W, Al, Hf or any other added cation weren't checked, nor were any masses, edges or permittivities. Four densities, of In–Si and In–Sn oxides, were 7.2% off in r²SCAN (root mean square), and their changes by 60% of the measured ones, which misses our bars of 5 and 50%. In–Si's three were 5 to 9% too high and In–Sn's 4% too low, but they were measured in different ways. With no bar set, ours were 16 and 21% denser than an ALD Sn–Zn oxide and SnO₂ from solution. The peaks of nine In–O, Sn–O and Zn–O bond lengths were 0.8% off (root mean square), within our bar of 2%. Against six measured gaps of oxides with Sn or Mg, HSE06's were 17 to 45% too narrow (31% on average), which misses our bar of 15%, r²SCAN's 63% and TASK's 36%, while DD-RSH-CAM's were on average 18% too wide. HISS's and DD-PBE0's were 12 and 15% off, either way (root mean squares). No method gave the changes from film to film better than guessing none, though the papers' ways of reading a gap differ by about as much as their films do. A measured gap is an extrapolated onset, which leaves out the tail states that set these.", "cell": 1, "structure_in_r²SCAN": {"cube's_side_Å": 12.5766, "positions_Å": ["In 10.207 5.466 0.818", "In 2.480 11.935 10.087", "In 2.503 6.240 6.952", "In 3.681 9.710 4.399", "In 4.552 0.493 2.681", "In 8.606 3.281 2.569", "In 2.135 9.930 1.167", "In 5.467 0.676 8.890", "In 0.534 2.277 5.493", "In 10.093 1.659 12.405", "In 8.355 8.942 7.746", "In 8.685 12.404 7.532", "In 11.407 11.381 2.211", "In 9.852 7.027 10.222", "In 3.598 6.299 3.711", "In 8.675 10.874 10.939", "In 11.739 9.222 11.726", "In 7.484 4.763 11.468", "In 0.753 2.850 11.108", "In 6.882 1.684 12.160", "In 6.177 8.038 5.566", "In 6.106 7.370 9.582", "In 3.686 0.120 6.226", "In 11.336 7.206 7.126", "In 8.823 9.999 4.250", "In 9.417 6.340 4.576", "In 10.117 8.458 1.914", "In 5.297 4.037 1.473", "In 7.348 6.574 2.275", "In 2.764 2.742 8.476", "In 0.078 8.600 4.287", "In 1.331 12.128 4.119", "In 8.556 5.514 7.693", "In 11.892 2.567 2.478", "In 11.842 4.130 8.150", "In 3.537 5.347 11.014", "In 4.446 9.724 8.314", "In 5.362 11.170 11.800", "In 3.878 2.058 12.187", "In 6.519 1.480 5.263", "Ga 0.458 6.054 10.826", "Ga 3.495 3.369 4.547", "Ga 7.646 8.260 12.214", "Ga 9.847 2.964 5.999", "Ga 0.799 7.174 1.182", "Ga 11.196 10.470 8.418", "Ga 4.528 7.586 1.106", "Ga 5.997 9.838 2.295", "Ga 11.832 12.317 10.791", "Ga 8.531 2.644 9.237", "Sn 1.862 4.385 1.518", "Sn 7.697 12.297 1.908", "Sn 0.326 5.224 4.890", "Sn 12.545 0.398 7.635", "Sn 1.160 0.532 0.679", "Sn 2.720 8.565 10.839", "Sn 5.532 4.282 8.181", "Sn 1.638 9.646 7.054", "Sn 6.576 4.620 5.260", "Sn 10.161 0.386 4.707", "O 5.739 0.179 6.776", "O 8.346 10.765 8.819", "O 3.217 0.685 8.301", "O 0.285 4.445 2.953", "O 4.262 1.723 4.761", "O 6.083 8.558 7.737", "O 6.823 6.777 11.464", "O 5.847 3.542 11.827", "O 1.494 0.439 6.116", "O 2.177 1.090 11.402", "O 11.703 1.658 11.075", "O 10.528 5.802 8.511", "O 6.450 5.760 7.027", "O 0.421 5.670 7.078", "O 2.133 9.943 9.334", "O 5.068 5.580 9.649", "O 6.270 8.329 1.190", "O 7.634 1.086 8.841", "O 3.679 7.198 12.159", "O 3.285 10.353 11.943", "O 7.518 4.240 9.133", "O 3.019 0.833 1.291", "O 7.841 10.319 2.321", "O 2.057 6.706 10.138", "O 10.450 8.849 8.189", "O 3.457 10.607 6.686", "O 1.836 6.535 4.888", "O 4.516 8.577 10.023", "O 4.694 11.385 9.622", "O 10.179 2.333 3.897", "O 11.724 0.762 1.288", "O 7.338 4.635 1.240", "O 8.565 2.587 11.121", "O 0.131 10.930 7.376", "O 10.434 3.377 1.123", "O 5.113 6.134 2.145", "O 0.174 8.455 6.404", "O 0.546 11.634 12.024", "O 0.914 2.742 0.720", "O 3.782 8.986 2.154", "O 0.847 8.642 2.354", "O 1.616 9.993 4.883", "O 2.272 6.302 2.037", "O 11.497 7.042 1.202", "O 2.856 8.140 7.566", "O 12.458 4.472 10.119", "O 11.572 3.883 5.784", "O 0.899 1.639 3.550", "O 11.555 10.521 10.190", "O 6.560 0.306 3.481", "O 1.881 3.825 5.352", "O 6.221 3.150 6.585", "O 8.348 1.601 1.266", "O 9.316 7.110 6.468", "O 5.401 1.938 1.287", "O 4.871 2.656 9.060", "O 6.897 3.219 3.836", "O 5.736 9.667 4.079", "O 5.420 11.392 1.438", "O 8.736 7.268 0.832", "O 9.886 3.088 7.984", "O 9.378 11.435 5.748", "O 10.810 10.044 0.779", "O 3.516 4.532 7.579", "O 5.226 0.725 11.216", "O 7.449 12.171 12.430", "O 3.466 11.847 4.094", "O 1.105 11.502 2.072", "O 3.391 3.827 2.760", "O 4.179 7.745 5.096", "O 8.657 1.418 5.885", "O 3.465 4.140 0.215", "O 1.182 8.566 12.309", "O 8.733 7.977 3.417", "O 10.889 9.584 3.565", "O 7.004 6.370 4.391", "O 10.688 12.288 8.290", "O 0.645 2.463 7.829", "O 7.762 9.300 5.838", "O 4.573 4.834 4.907", "O 11.831 7.411 10.672", "O 9.358 8.824 11.311", "O 2.557 3.571 10.375", "O 0.609 0.128 9.467", "O 0.842 5.562 0.031", "O 8.728 4.486 5.735", "O 6.879 9.754 11.369", "O 9.498 5.359 11.444", "O 11.839 12.040 4.150", "O 11.343 1.282 6.179", "O 11.546 6.710 4.684", "O 10.044 12.321 11.472", "O 9.349 5.267 2.809", "O 8.142 7.225 9.008", "O 9.464 12.178 2.957"], "greatest_shear_stress_from_being_held_cubic_GPa": 2.9}, "network_in_r²SCAN": {"percent_of_atoms_by_their_number_of_bonds": {"In": {"4": 2, "5": 35, "6": 60, "7": 2}, "Ga": {"4": 50, "5": 40, "6": 10}, "Sn": {"6": 100}, "O": {"2": 1, "3": 49, "4": 49}}, "bonds'_quartiles_Å": {"In–O": [2.12, 2.164, 2.236], "Ga–O": [1.86, 1.893, 1.928], "Sn–O": [2.023, 2.086, 2.13]}, "percent_of_linked_polyhedra_that_share": {"a corner": 71, "an edge": 28, "a face": 2}, "radius_of_a_cell's_widest_void_to_the_nuclei_Å": 2.4, "Bragg_strength": 0.24, "percent_of_crystal-like_atoms": 23, "mean_Bader_charges_e": {"In": 1.95, "Ga": 1.95, "Sn": 2.54, "O": -1.29}}, "edge_states_in_HSE06": {"highest_filled": {"atoms_that_it_is_spread_over": 14, "percent_on": {"In": 4, "Ga": 0, "Sn": 0, "O": 95}}, "lowest_empty": {"atoms_that_it_is_spread_over": 142, "percent_on": {"In": 34, "Ga": 5, "Sn": 8, "O": 53}}}, "warnings_on_these_values": ["permittivities: soft_polar_mode", "DD-PBE0's ε∞: coarse_field_mesh"], "values": {"gap, in eV": {"r²SCAN": 1.23, "TASK": 2.16, "HSE06": 2.22, "HISS": 3.19, "DD-PBE0": 2.95, "DD-RSH-CAM": 3.68}, "valence edge against a reference at the O atoms, in eV": {"r²SCAN": -10.37, "TASK": -10.91, "HSE06": -11.1, "HISS": -12.16, "DD-PBE0": -11.55, "DD-RSH-CAM": -12.29}, "conduction edge against a reference at the O atoms, in eV": {"r²SCAN": -9.14, "TASK": -8.76, "HSE06": -8.89, "HISS": -8.96, "DD-PBE0": -8.6, "DD-RSH-CAM": -8.61}, "electron's effective mass, in m₀": {"r²SCAN": 0.202, "TASK": 0.249, "HSE06": 0.222}, "optical permittivity ε∞": {"r²SCAN": 4.36, "DD-PBE0": 3.96}, "ions' part of the static permittivity": {"r²SCAN": 12.3}, "density, in g/cm³": {"r²SCAN": 6.68}, "mean In–O bond, in Å": {"r²SCAN": 2.191}, "mean Ga–O bond, in Å": {"r²SCAN": 1.921}, "mean Sn–O bond, in Å": {"r²SCAN": 2.093}, "mean number of bonds of In": {"r²SCAN": 5.62}, "mean number of bonds of Ga": {"r²SCAN": 4.6}, "mean number of bonds of Sn": {"r²SCAN": 6.0}, "mean number of bonds of O": {"r²SCAN": 3.48}}, "ageing_in_r²SCAN": {"trials": 1423, "distinct_lower_forms_found,_summed_over_their_rounds": 16, "lower_forms_taken": 5, "each_cell's_fall_in_energy_eV": [1.34], "like_trials_afterwards_at_random_sites": 24, "falls_of_over_0.04_eV_in_those": []}, "note_on_the_runs": "A run of the ageing, or of its test, holds up to about 50 relaxations, of which only the longest gives the steps and atoms below. A figure in a warning there is one run's.", "run_times": ["anneals by molecular dynamics, and relaxations with a learned potential, and not DFT, 3 runs (155 atoms): 84 to 884 s each on one shared H100.", "r²SCAN relaxation of the atoms and the volume, in our DFT code, 6 runs (155 atoms): 38 to 94 s each on 16 vCPUs (AMD EPYC, Intel Xeon).", "rough r²SCAN relaxations that age the cell, in our DFT code, 476 runs (154 to 156 atoms): 104 to 1,607 s each on 8 vCPUs (AMD EPYC, Intel Xeon).", "r²SCAN relaxations of the ageing's lower forms, in our DFT code, 5 runs (155 atoms): 34 to 268 s each on 16 vCPUs (AMD EPYC, Intel Xeon).", "permittivities by perturbation theory, in r²SCAN and then DD-PBE0, in our DFT code (155 atoms): 76 s on one H100.", "single points in r²SCAN, TASK, HSE06, HISS, DD-PBE0, DD-RSH-CAM, with the search for lower states, in our DFT code (155 atoms): 172 s on one H100.", "effective masses by perturbation theory, in r²SCAN, TASK and HSE06, in our DFT code (155 atoms): 21 s on one H100.", "r²SCAN relaxations that test the cell's ageing, in our DFT code (154 atoms): 1,669 s on 16 vCPUs (Intel Xeon)."]}